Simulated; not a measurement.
{"formula": "AgAlSe2", "space_group": "I-42d", "property": "large polarons", "method": {"name": "r²SCAN, by Fröhlich's model and Feynman's solution of it, from the band masses, the Born charges and the vibrations at Γ", "program": "dft", "known_error": "In our tests on six simple semiconductors and halides, the electrons' coupling lay within 20% of the value that follows from measurements in five (listed by Devreese, arXiv:cond-mat/0004497) and was half of it in CuCl (whose measured phonon we took from memory), and holes, edges of d or f bands and compounds of Pb, Bi or Po weren't tested."}, "notes": ["Spin–orbit coupling is left out. Where an edge is made of the levels of Se, other than s levels, it can change that carrier's mass severalfold, and the other values change with the mass.", "Masses are in electron masses, at the polar phonons' energy from each band edge, and α is the Fröhlich coupling. The model leaves out short-range forces, which can trap a carrier whatever its α.", "Here k is in the reciprocal vectors of the cell that is given.", "The remaining notes are on the crystal's structure and ground state.", "r²SCAN puts Cu's and Ag's filled d levels too high, so such a compound's gap is typically 0.6 to 1.1 eV too narrow, and can close."], "structure": {"cell": {"a": 6.001, "c": 10.935}, "sites": [["Ag", "4a", 0, 0, 0], ["Al", "4b", 0, 0, 0.5], ["Se", "8d", 0.2875, 0.25, 0.125]], "relaxed_in": "r²SCAN", "starting_structure": "a measured one from the Crystallography Open Database"}, "values": {"electron_frohlich_coupling": 0.4, "electron_polaron_binding_meV": 13, "electron_polaron_mass_m_e": 0.18, "hole_frohlich_coupling": 0.87, "hole_polaron_binding_meV": 28, "hole_polaron_mass_m_e": 0.93, "mean_longitudinal_polar_phonon_meV": 32}, "ground_state": {"method": "r²SCAN", "program": "dft", "energy_above_hull_meV_per_atom": 0, "magnetic_order": "none"}, "notes_on_the_results": {"notes": ["ε∞ is 6.11 and ε₀ is 8.45, and 1/ε∞ − 1/ε₀, as a mean over directions, is 0.0455. The longitudinal polar modes that screen most lie between 12 and 48 meV. One mean stands for them only roughly.", "Electrons, at Γ: the conductivity mass is 0.17, and α uses ⟨√m⟩² = 0.16. Summed over the polar modes, α is 0.40, and with a mean phonon of 32 meV the length √(ħ/2mω) is 27.0 Å. The polaron is bound by 12.8 meV, and its mass is 0.18.", "Holes, at Γ: the conductivity mass is 0.77, and α uses ⟨√m⟩² = 0.77. Summed over the polar modes, α is 0.87, and with a mean phonon of 31 meV the length √(ħ/2mω) is 12.5 Å. The polaron is bound by 27.6 meV, and its mass is 0.93. With the band's anisotropy, the coupling adds to the polaron's mass, to first order, as α = 1.11 would in a round band. By direction and band, the masses run from about 0.22 to 1.5 or more, so one mass stands for them only roughly. Another valley at a point near k = (0.57, 0, 0), 0.08 eV further from the gap, is left out.", "Each band within 0.12 eV of an edge is calculated out to 0.4 Å⁻¹ from it, and interpolated smoothly between the calculated directions. The conductivity mass is from the carriers' mean squared speed in those bands, by Boltzmann's weights. Their kT is set to two fifths of the phonons' energy, so that a parabolic band's current would be carried at that energy.", "For the coupling and the range of masses, a band is taken as a parabola in each direction, which understates α and the polaron's mass where it flattens further out. Where it doesn't reach the phonons' energy, the parabola is fitted where it comes nearest to that, and is rough. In the coupling, a split-off band counts by its Boltzmann factor at 300 K, or is left out if it's over 0.04 eV away and flat in some direction. A polaron's mass is the conductivity mass times the factor that Feynman's whole solution gives for the ellipsoid that best fits its band."]}, "run_times": {"this_property": ["r²SCAN DFPT Γ-point phonons, permittivity and Born charges with their ground state (8 atoms, 75 k-points, 672-point k-mesh for the field's response in a reduced basis): 12 min on 16 vCPUs (Intel Xeon).", "r²SCAN single point with band energies, 5 runs (8 atoms, 75 k-points): from 9 s (bands at 7 k-points) to 90 s (bands at 169 k-points) on 4 vCPUs, summing to 2.2 min.", "Together these used 3.4 vCPU-hours."]}}